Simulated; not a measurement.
{"formula": "BaCuScTe2Se", "space_group": "Cmcm", "property": "point defect", "of": {"defect": "Se vacancy"}, "method": {"name": "HSE06 supercell at one k-point, with the atoms held where r²SCAN+rVV10 left them after a search in PBEsol, and corrected for its size", "program": "VASP 6.6.1, with our DFT code for the band gap and the permittivities, our DFT code for the step to the valence-band top, and pydefect 0.10.1 for the correction", "known_error": "Seven anion vacancies' levels were 0.5 eV from measured ones on average. Any check of this hybrid's levels against measurement, here or in the notes, used r²SCAN's step from the supercell's highest filled level to the valence-band top. None was repeated with the hybrid's own step, which is used here. That step is calculated in our DFT code, and is taken to be the same in VASP."}, "notes": ["Charges from +2 to 0 were calculated, in a supercell of 48 atoms whose images lie 9.6 Å apart. There, at one mean-value k-point, away from Γ, VASP relaxed six defect structures with PBEsol, and then, with r²SCAN+rVV10, the best at each charge that the defect held. A relaxation stops, often at its first step in the second functional, once it is predicted to gain under 4 meV more in the first or 8 meV in the second, and that gain is counted. One that runs out of steps may have up to 50 meV left. The size correction (after Kumagai and Oba) uses a static permittivity of 15 to 25 by axis.", "Only the nearest neighbours are listed, so longer bonds may be left out.", "The remaining notes are on the crystal's structure and ground state.", "r²SCAN+rVV10 puts Cu's and Ag's filled d levels too high, so such a compound's gap is typically 0.6 to 1.1 eV too narrow, and can close.", "With spin–orbit coupling a gap in r²SCAN+rVV10 is usually too narrow, so it needn't be nearer the real one than the gap without."], "caution": "Some of these results are doubtful; see the notes after them.", "structure": {"cell": {"a": 4.225, "b": 14.522, "c": 10.556}, "sites": [["Ba", "4c", 0, 0.2656, 0.25], ["Cu", "4c", 0, 0.5277, 0.25], ["Sc", "4a", 0, 0, 0], ["Te", "8f", 0, 0.3652, 0.5535], ["Se", "4c", 0, 0.9393, 0.25]], "relaxed_in": "r²SCAN+rVV10", "starting_structure": "a calculated one from the Open Quantum Materials Database"}, "values": {"host_band_gap_eV": 1.01, "stable_charges": [2, 0], "further_charges_may_be_stable": true, "transition_levels": [{"charges": "+2/0", "above_valence_band_eV": 0.58, "below_conduction_band_eV": 0.43}]}, "ground_state": {"method": "r²SCAN+rVV10", "program": "our DFT code", "energy_above_hull_meV_per_atom": 4, "magnetic_order": "none"}, "notes_on_the_results": {"notes": ["VASP then ran HSE06 on three of the defect's structures and on the perfect cell, with the atoms held. Those are the states that were stable in r²SCAN or might become so, and the hybrid hasn't tested any other charge. The valence-band top is the perfect cell's highest level, moved by HSE06's own step from its k-point to the true top, and the gap of 1.0 eV is HSE06's by our DFT code. These values leave out spin–orbit coupling, which narrows the ground state's gap by 0.14 eV. The step from the perfect cell's highest filled level to the valence-band top is 0.36 eV, by two HSE06 runs in our DFT code on r²SCAN+rVV10's structures: the perfect supercell at its one k-point, and the crystal's own cell on a k-mesh. Having only one k-point shifts that level, usually downwards through the exact exchange, and counting the step from it cancels that error.", "As the Fermi level rises through the gap, the defect's charge goes from +2 to 0. (+2/0) lies 0.58 eV above the valence-band top and 0.43 eV below the conduction-band bottom. It takes more than one electron at once (negative U), and there the charge +1 lies 0.36 eV higher by a hydrogen-like estimate. No negative state was found to be stable in the gap.", "Counting from the valence-band top, the study from r²SCAN+rVV10's energies, in the same gap, has (+2/0) at 0.51 eV.", "At a charge of +2, its 2 nearest Cu (at first 2.47 Å away) move about 0.6 Å outwards, and its 2 nearest Sc (at first 2.78 Å away) move about 0.4 Å outwards. At a charge of 0, one Cu atom nearby moves 1.0 Å towards the site, and then has 1 Cu at 2.36 Å, 2 Te at 2.67 Å and 2 Sc at 3.00 Å, while one other Cu atom moves 0.9 Å towards the site.", "No run was made at a negative charge, since the search stops where PBEsol shows no level of the defect's own for more electrons, so such a state isn't ruled out."]}, "run_times": {"this_property": ["Our DFT code, r²SCAN single point, 2 runs (12 atoms): 16 s (48 k-points) and 30 s (144 k-points) on 4 vCPUs (AMD EPYC).", "Our DFT code, r²SCAN single point with band energies (12 atoms, 96 k-points, bands at 99 k-points): 16 s on 16 vCPUs (AMD EPYC).", "Our DFT code, r²SCAN single point with band energies (12 atoms, 96 k-points, bands at 8 k-points): 22 s on 4 vCPUs (AMD EPYC).", "Our DFT code, HSE06 single point with band energies (12 atoms, 81 k-points, bands at 1 k-point): 3.4 min on 16 vCPUs (AMD EPYC).", "Our DFT code, HSE06 single point (12 atoms, 81 k-points): 3.7 min on 16 vCPUs (AMD EPYC).", "Our DFT code, r²SCAN single point with band energies (12 atoms, 81 k-points, bands at 4 k-points): 14 s on 4 vCPUs (Intel Xeon).", "Our DFT code, r²SCAN DFPT Γ-point phonons, permittivity and Born charges with their ground state (12 atoms, 96 k-points, 324-point k-mesh for the density and further k-points of its own for the field's response): 3.1 min on 16 vCPUs (AMD EPYC).", "pydefect, finite-size charge corrections, 8 runs: 2 to 3 s each on 4 vCPUs (AMD EPYC), summing to 22 s.", "Our DFT code, HSE06 single point of the perfect supercell for the step to the valence-band top (48 atoms, 1 k-point): 83 s on 16 vCPUs (Intel Xeon).", "Our DFT code, HSE06 single point with band edges for the step to the valence-band top (12 atoms, 72 k-points): 87 s on 16 vCPUs (Intel Xeon).", "Its runs, timed or not, include those on the perfect crystal, and the semilocal search for the defect's structures."]}}